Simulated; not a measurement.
{"subject": "Diffusion of one Au adatom on Ag(111) under 1.5% of biaxial compression", "series": ["Adatoms on Ag(111) under 1.5% of biaxial compression, in which the adatom changes", "Au adatoms on Ag(111), under strain, in which the biaxial strain changes"], "substrate": "The cell has Ag₆₄ and one adatom, in 11.36 × 11.36 Å at 60°, and is 22.6 Å high. It was cut from the fcc crystal (a = 4.077 Å in r²SCAN+rVV10), with close-packed rows along x, and its lowest 32 atoms are held. The clean slab was relaxed in each semilocal method, also from one random shake, which found nothing lower by over 0.02 eV. No other reconstruction was tried, whatever the real face does.", "method": {"r²SCAN+rVV10": "Plane-wave PAW in the DFT code, with a cutoff of 450 eV (the middle of a smooth one), 3 × 3 k-points centred on Γ, Gaussian smearing of 0.15 eV extrapolated to zero, and a dipole correction. Sites and saddles were run without spin, unless a test of each found a lower magnetic state. Each site and saddle is converged to 0.03 eV/Å on DFT's own forces, and each saddle's DFT curvature along its path is negative or nearly zero, unless a doubt says otherwise. Forces had an SCF tolerance of 1e-6 eV an atom, which is looser than the default. Each energy had the default, and the program's search for lower electronic states.", "PBEsol": "Converged in the same way at its own lattice constant (-0.6%), with a cutoff of 420 eV. Its points began at r²SCAN+rVV10's, and it had no search of its own for other sites or paths.", "RPBE": "Converged in the same way at its own lattice constant (+3.3%), with a cutoff of 420 eV. Its points began at r²SCAN+rVV10's, and it had no search of its own for other sites or paths.", "search": "The learned potential PET-MAD-S v1.6.0, corrected to this case's 9 r²SCAN+rVV10 points, proposed the structures. From 6 unlike places it found 2 sites and traced 1 path between sites, and 4 exchanges with one surface atom, of which DFT followed the lowest if it came within about 0.6 eV of the hops. Every energy here is DFT's, but which sites a saddle joins, and the stability of each point in other directions, rest on that corrected potential. An exchange that DFT didn't follow can still end far below the adatom's lowest site.", "left_out": "The energies have no zero-point or thermal part, and no spin–orbit coupling. The cell is neutral, and the surface has no defects but those named."}, "known_errors": ["No measurement on a strained, capped, alloyed or partly covered metal was compared. Against 87 measured barriers on flat faces, mostly of metals, r²SCAN+rVV10's median error is 26% (0.08 eV), more often too high than too low, which misses our mark of 20%. Between cases that share an adatom or a substrate and differ by over 0.1 eV, it has the right order in 169 of 186 pairs, with a mean error of 47% of the mean difference. The measurements have errors too, and those of different laboratories sometimes differ severalfold. On the 67 that all three have, the median errors are 25% in r²SCAN+rVV10, 26% in PBEsol and 19% in RPBE.", "Against 26 measured adsorption energies of metal atoms, nearly all on metals, r²SCAN+rVV10's median error is 26% (0.53 eV; always guessing the measured median gives 15%), and it binds too strongly in 21. That misses our mark of 10%.", "A harder search from other starts, begun on another potential, was made for 24 random cases of this sort. It changed none of 31 barriers by over 0.03 eV, and 2 more had a value in only one of the searches. Rearranged structures are only met by chance, and it met one over 0.1 eV below the usual search's lowest in 1 of those cases. In one its lowest site was 1.6 eV (20%) higher.", "In 15 random cases on flat metals, two more layers with a finer k-mesh and more vacuum changed barriers by a mean of 0.01 eV (2% of their mean size) and at most 0.03 eV, and adsorption energies by a mean of 0.04 eV (1% or less of their mean size) and at most 0.14 eV. In 1 case the larger cell gave no barrier. In one more the two cells' lowest sites were unlike structures, 2.8 eV apart.", "In 11 random cases on flat metals, a wider cell changed barriers by a mean of 0.01 eV (3% of their mean size) and at most 0.07 eV, and adsorption energies by a mean of 0.04 eV (1% of their mean size) and at most 0.11 eV. In one more the two cells' lowest sites were unlike structures, 1.1 eV apart."], "meanings": "An adsorption energy is from the clean slab and the free atom, and is negative where the atom binds. A barrier for hopping is the highest saddle on the lowest route that was found from the adatom's lowest site to a copy of it, less that site's energy. A structure counts as rearranged, and not as a site, if an atom of the slab has left its place, or if the adatom lies over 2 Å below where it would touch the slab from above (by covalent radii).", "energies_eV": {"barrier for hopping, in the easiest direction": {"r²SCAN+rVV10": 0.07, "PBEsol": 0.079, "RPBE": 0.07}, "adsorption energy": {"r²SCAN+rVV10": -3.006, "PBEsol": -2.911, "RPBE": -2.048}}, "agreement_between_methods": ["The barrier for hopping spans 0.009 eV among these 3 methods, or 12% of their mean size.", "The adsorption energy spans 0.958 eV among these 3 methods, or 36% of their mean size.", "They agree on the sign of each energy that more than one of them gives."], "rates_per_second": {"about": "At 25, 100, 250 and 400 °C, for crossing one copy of that saddle from the site that its barrier counts from, by transition-state theory with no tunnelling or recrossing. Every method takes r²SCAN+rVV10's prefactors, which treat the adatom alone, on a held slab, as a quantum harmonic oscillator. The prefactors haven't been checked against measurements, and an error of 0.1 eV in a barrier changes a rate 49-fold at 25 °C and 5.6-fold at 400 °C.", "hopping, in the easiest direction": {"prefactor": "1.1e12, 1.1e12, 1.1e12, 1.1e12 (from vibrations of 1.5, 1.5 and 3.2 THz at the site, and 2.0 and 3.2 THz across the saddle)", "note": "The barrier is under 3 kT from 25 °C in r²SCAN+rVV10 and RPBE, and from 100 °C in PBEsol. The motion is then no longer by separate hops, and the rate is only a scale.", "r²SCAN+rVV10": "7.5e10, 1.3e11, 2.4e11, 3.4e11", "PBEsol": "5.3e10, 9.8e10, 2.0e11, 2.9e11", "RPBE": "7.5e10, 1.3e11, 2.4e11, 3.4e11", "fastest_over_slowest": "1.4, 1.3, 1.2, 1.2"}}, "routes_in_r²SCAN+rVV10": {"barrier for hopping, in the easiest direction": "Routes of this height span the whole plane. On the corrected potential one of them has 2 moves, of 1.6 and 1.6 Å, and advances by (-1.4, 2.5) Å."}, "sites_and_saddles_in_r²SCAN+rVV10": {"lowest site": {"place": "an fcc hollow (above no atom of the second layer)", "nearest_neighbours_A": "2 Ag at 2.69, 1 Ag at 2.70", "height_over_the_clean_slab's_outermost_atom_A": 2.09, "most_displaced_atom_of_the_slab": "Ag, by 0.05 Å", "adatom's_Bader_charge_e": -0.3, "adatom's_Hirshfeld_moment_muB": 0.0, "change_in_the_work_function_eV": -0.03, "atoms_around_the_adatom_A": "Au 0.00 0.00 0.00; Ag 0.00 1.68 -2.10; Ag 1.46 -0.84 -2.10; Ag -1.46 -0.84 -2.10; Ag 2.84 1.64 -2.08; Ag 0.00 -3.28 -2.08; Ag -2.85 1.64 -2.08"}, "saddle of the hop": {"energy_over_the_lowest_site_eV": 0.07, "place": "a bridge", "nearest_neighbours_A": "2 Ag at 2.64, 1 Ag at 3.06, 1 Ag at 3.10", "height_over_the_clean_slab's_outermost_atom_A": 2.06, "most_displaced_atom_of_the_slab": "Ag, by 0.14 Å", "adatom's_Bader_charge_e": -0.31, "adatom's_Hirshfeld_moment_muB": 0.0, "change_in_the_work_function_eV": -0.03, "adatom's_rough_share_of_the_motion_along_the_path": 0.95, "atoms_around_the_adatom_A": "Au 0.00 0.00 0.00; Ag 0.78 1.30 -2.16; Ag -0.74 -1.33 -2.16; Ag -2.05 1.18 -1.94; Ag 2.10 -1.21 -1.94; Ag -0.69 3.70 -2.06; Ag -3.56 -1.26 -2.06; Ag 3.60 1.22 -2.07; Ag 0.74 -3.73 -2.07"}, "other site 1": {"energy_over_the_lowest_site_eV": 0.009, "place": "an hcp hollow (above an atom of the second layer)", "nearest_neighbours_A": "3 Ag at 2.70", "height_over_the_clean_slab's_outermost_atom_A": 2.1, "most_displaced_atom_of_the_slab": "Ag, by 0.04 Å", "adatom's_Bader_charge_e": -0.3, "adatom's_Hirshfeld_moment_muB": 0.0, "change_in_the_work_function_eV": -0.03, "atoms_around_the_adatom_A": "Au 0.00 0.00 0.00; Ag 1.45 0.84 -2.11; Ag 0.00 -1.68 -2.11; Ag -1.46 0.84 -2.11; Ag 2.84 -1.64 -2.09; Ag 0.00 3.29 -2.09; Ag -2.85 -1.64 -2.09"}}, "clean_surface": {"work_function_eV": {"r²SCAN+rVV10": 4.55, "PBEsol": 4.66, "RPBE": 4.27}, "top_layer's_d_band_centre_from_the_Fermi_level_eV": {"r²SCAN+rVV10": {"Ag": -4.51}}}, "free_atom": {"moment_muB": {"r²SCAN+rVV10": 1.0, "PBEsol": 1.0, "RPBE": 1.0}}, "run_times": ["r²SCAN+rVV10 relaxation of a bulk metal in the DFT code (1 atoms): 8 s on 8 vCPUs (AMD EPYC).", "r²SCAN+rVV10 relaxation of a clean slab (64 atoms): 290 s on 16 vCPUs (AMD EPYC).", "search for sites and paths on the learned potential PET-MAD-S v1.6.0 (65 atoms): 153 s on 8 vCPUs (AMD EPYC).", "r²SCAN+rVV10 single points that steer the search in the DFT code, 2 runs (65 atoms): 9 to 22 s each on one H100.", "search for sites and paths on the learned potential PET-MAD-S v1.6.0, corrected to the DFT points so far, 2 runs (65 atoms): 166 to 213 s each on 8 vCPUs (AMD EPYC).", "r²SCAN+rVV10 points that settle a minimum, and its search for lower states, in the DFT code, 2 runs (65 atoms): 32 to 42 s each on one H100.", "r²SCAN+rVV10 points that settle a saddle, and its search for lower states, in the DFT code (65 atoms): 37 s on one H100.", "r²SCAN+rVV10 single point of a clean slab, with the search for lower states, in the DFT code (64 atoms): 331 s on 16 vCPUs (AMD EPYC).", "r²SCAN+rVV10 states of a free atom in the DFT code (1 atoms): 21 s on 8 vCPUs (AMD EPYC).", "r²SCAN+rVV10 single points for the adatom's vibrations in the DFT code, 2 runs (65 atoms): 21 to 27 s each on one H100.", "PBEsol relaxation of a bulk metal in the DFT code (1 atoms): 8 s on 8 vCPUs (AMD EPYC).", "PBEsol relaxation of a clean slab, 2 runs (64 atoms): 42 to 643 s each on 16 vCPUs (Intel Xeon).", "PBEsol single point of a clean slab, with the search for lower states, in the DFT code (64 atoms): 177 s on 16 vCPUs (AMD EPYC).", "PBEsol states of a free atom in the DFT code (1 atoms): 10 s on 8 vCPUs (AMD EPYC).", "PBEsol points that settle a minimum, and its search for lower states, in the DFT code, 2 runs (65 atoms): 24 to 26 s each on one H100.", "PBEsol points that settle a saddle, and its search for lower states, in the DFT code (65 atoms): 30 s on one H100.", "RPBE relaxation of a bulk metal in the DFT code (1 atoms): 8 s on 8 vCPUs (AMD EPYC).", "RPBE relaxation of a clean slab, 2 runs (64 atoms): 30 to 497 s each on 16 vCPUs (AMD EPYC 9755).", "RPBE single point of a clean slab, with the search for lower states, in the DFT code (64 atoms): 641 s on 16 vCPUs (Intel Xeon).", "RPBE states of a free atom in the DFT code (1 atoms): 9 s on 8 vCPUs (AMD EPYC).", "RPBE points that settle a minimum, and its search for lower states, in the DFT code, 2 runs (65 atoms): 28 to 31 s each on one H100.", "RPBE points that settle a saddle, and its search for lower states, in the DFT code (65 atoms): 40 s on one H100."]}